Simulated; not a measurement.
{"fragment": "Al(CH3)", "formula": "AlCH3", "covered_by": "C*, 15 in the cell, or 11.0 a nm²", "face": "γ-TiAl(110)", "about": "Part of a network of reactions for the thermal atomic layer deposition of TiAl on itself. The slab was cut from the crystal at rev-vdW-DF2's lattice (a = 2.808, c = 4.064 Å), and is 8.4 Å thick, with its lowest 57% of atoms held and Al outermost. Its indices are those of the usual four-atom cell, whose a is √2 times that one. In rev-vdW-DF2 it had the lowest surface energy, by only 1 to 3%, of 8 endings of 5 low-index faces that aren't polar, each in its smallest cell, at chemical potentials midway between those of the film's equilibria with its two neighbouring solids. In rev-vdW-DF2's tests of this slab with Cl, CO and an adatom, a finer k-mesh than the energies' moved an energy of adsorption by up to 0.02 eV (1.3%), a wider cell (where the site was the same) by 0.02 eV (1.4%), and more held layers by 0.09 eV (6.0%), where the percentages are of those energies' mean size. The film is taken to be this form of the crystal, though it may grow in another, or be amorphous. The clean slab has no moment in rev-vdW-DF2, but r²SCAN+rVV10 has a magnetic state that is 5 meV an atom lower, which isn't used.", "method": "Plane-wave PAW DFT in our DFT code. rev-vdW-DF2 made the structures and vibrations, from starts that learned potentials proposed, and r²SCAN+rVV10, optB88-vdW and RPBE are single points on those structures. optB88-vdW is close kin to rev-vdW-DF2, so their agreement shows little. RPBE has no dispersion, so it binds large fragments too weakly, to the slab and to each other. A star marks what is adsorbed. Energies are electronic, with no zero-point energy unless they say so. PET-MAD ran with D3 dispersion. The slab is Al48Ti36, with its lowest 48 atoms held, in a cell of 1.37 nm² by 25 Å, with a dipole correction. Its k-mesh is 2×2 shifted for structures and 3×3 for energies, which are extrapolated from a Gaussian smearing of 0.2 eV. Each energy had a search for lower electronic states. rev-vdW-DF2's also tested for a magnet, and the other methods have spin only where it found one. In a bond or a structure the slab's atoms are marked (s) and the layer's (l), and z is from the slab's highest atom under the layer alone. Atoms count as bonded within 1.22 times the sum of their covalent radii plus 0.1 Å, and hollows of different stacking aren't told apart. Wavenumbers are with the slab held still, so by the reduced mass the stretch of a bond to one of its atoms is too low, by up to about half where that atom is much the lighter. The layer is held still too, so the stretch of a heavy atom's bond to one of its light atoms can be several times too low. The layer's copies are spectators, and whatever the equation names is added to them. Every structure has that same count, which stay whole on the slab but are arranged anew, and its energy is taken against the layer alone, as its own search arranged it, which needn't be the lowest way. What is added can squeeze the spectators into the rest of a small cell, which can cost more than on a wide face at this coverage. Only a metal atom that is added, bare or in a complex, may bond to spectators, and not if one of its ligands is their like. Any other bond to one counts as another species, and so as another step. Whether such a layer would form, or last at a process's temperature, isn't tested here.", "the_layer_alone_in_rev-vdW-DF2": {"copies_by_their_bonds": {"C to 3 Al and 2 Ti": 5, "C to 2 Al and 2 Ti": 4, "C to 2 Al and 4 Ti": 3, "C to 4 Al and 1 Ti": 1, "C to 3 Al and 3 Ti": 1, "C to 3 Al and 1 Ti": 1}, "copies_under_a_slab_atom": 8, "it_rebuilds_the_face": "It moves atoms of the slab by up to about 1.7 Å."}, "known_errors": ["Against 9 binding energies of H, O and small molecules on Ru, Rh and Ir, derived from measurements, the mean absolute error was 0.33 eV (29% of the mean size) in rev-vdW-DF2, 0.49 (43%) in r²SCAN+rVV10, 0.33 (29%) in optB88-vdW and 0.29 (25%) in RPBE. In rev-vdW-DF2, all of them were too strong. RPBE's error is mostly that of NH₃ and two alkanes, which it binds too weakly or not at all. In rev-vdW-DF2, 7 differences between them of over 0.2 eV (0.61 on average) were 25% off, and 100% had the right sign. So rev-vdW-DF2 missed our pass mark (0.2 eV and 25%, with differences under 50% off and 85% right in sign). Trends between faces are barely tested. No measured case had a halogen, a precursor or a large ligand, or was on Mo or a compound.", "In all 26 whole reactions that were checked against tabulated enthalpies (of metal halides, carbonyls and RuO₄), all four methods put the way from the gaseous precursor to the film too far uphill, by a mean 1.6 to 1.9 eV a molecule (47% to 57% of the mean size). Their spread doesn't show this error, and how it's shared among the steps is unknown.", "That check is of clean faces. Among spectators only two values were checked, water's binding among O on Ru and CO's barrier to burning among O on Rh (with 0.44 of a layer, against the measured 0.5), and the mean absolute error was 0.18 eV (20% of the mean size) in rev-vdW-DF2, 0.33 (37%) in r²SCAN+rVV10, 0.18 (21%) in optB88-vdW and 0.27 (30%) in RPBE. These are too few for a pass.", "A lower arrangement may exist. A fragment that is no step's reactant has seldom had such a start.", "Of 161 random states and tops on covered faces, a search twice as long from another seed found one lower by over 0.1 eV for 29 (18%), by 1.12 eV at most, and only a higher one for 25. It found one for 1 of the 2 that had none.", "In 14 random cases with no spin in the narrower cells, VASP's r²SCAN+rVV10 gave the saddles' heights over their two ends within 0.008 eV of this program's on average (1.0% of their mean size), and 0.04 eV at worst."], "search": "The learned potential PET-MAD relaxed 124 starts, and then 64 changes to the lowest. Some were set aside, as two spectators came within bonding distance (70 starts); it broke up (5 starts); one of the slab's atoms left its site (1 start). Another learned potential relaxed the lowest again. DFT relaxed 5 of the proposed structures.", "reaction": "Al(solid) + CH4(g) → Al(CH3)* + 0.5 H2(g)", "its_energy_eV": {"covered": {"rev-vdW-DF2": -0.86, "r²SCAN+rVV10": -0.97, "optB88-vdW": -0.95, "RPBE": -0.68, "range": "0.29 eV, 34% of their mean size (0.11 eV without RPBE)", "signs": "agree"}, "clean": {"rev-vdW-DF2": -0.28, "r²SCAN+rVV10": -0.33, "optB88-vdW": -0.35, "RPBE": -0.04}}, "rise_from_the_clean_face_eV": {"rev-vdW-DF2": -0.57, "r²SCAN+rVV10": -0.64, "optB88-vdW": -0.6, "RPBE": -0.65, "range": "0.08 eV, 13% of their mean size (0.07 eV without RPBE)", "signs": "agree"}, "in_rev-vdW-DF2": {"bonded": "Al to 4 Al and 2 Ti; Al to a spectator's C", "bonded_on_the_clean_face": "Al to 4 Al and 1 Ti", "bonds_to_the_slab_Å": {"Al1–Al(s)": [2.71, 2.85, 2.92, 3.08], "Al1–Ti(s)": [3.03, 3.07]}, "own_bonds_Å": {"Al1–C2": 1.98, "C2–H3": 1.1, "C2–H4": 1.1, "C2–H5": 1.1}, "bader_charge_e": 0.96, "bader_charges_e": {"Al1": 1.67, "C2": -0.7, "H3": -0.0, "H4": -0.0, "H5": -0.0}, "work_function_eV": {"the_layer_alone": 4.18, "with_it": 4.14}, "wavenumbers_cm-1": "78 82 92 154 192 274 615 644 652 1159 1398 1400 2934 3012 3014", "to_the_nearest_spectators_Å": ["Al1–C(l) 2.03", "Al1–C(l) 3.51", "Al1–C(l) 3.57"], "structure_Å": "Al1 0.00 0.00 0.63; C2 0.23 0.54 2.51; H3 1.28 0.42 2.83; H4 -0.06 1.60 2.64; H5 -0.40 -0.07 3.18; Ti(s) -0.14 -0.64 -2.37; Ti(s) -0.76 2.09 -1.44; Al(s) -1.85 -2.08 -0.25; Al(s) 0.84 -2.51 0.04; Al(s) -2.69 0.49 -0.19; Al(s) 2.52 -0.42 -1.10; C(l) 0.92 0.76 -1.01; C(l) -2.06 0.66 -2.13; C(l) 1.49 -1.99 -1.94"}, "notes_on_the_results": {"doubts": ["Al(CH3)*, with the layer, moves an atom of the slab by about 2.17 Å, so it doesn't simply lie on the face as that was cut."]}, "run_times": ["a search for a fragment's layers with the learned potential PET-MAD (102 atoms): 3,092 s on 16 vCPUs (AMD EPYC).", "anneals by molecular dynamics, and relaxations with a learned potential, and not DFT (99 atoms): 102 s on one shared H100.", "relaxations with a learned potential, and not DFT, 2 runs (99 to 104 atoms): 2 s each on one shared H100.", "rev-vdW-DF2 relaxation of a slab in our DFT code, 10 runs (99 to 104 atoms): 84 to 564 s each on 16 vCPUs (AMD EPYC, Intel Xeon).", "rev-vdW-DF2 single point on a slab in our DFT code, with a search for lower electronic states, 6 runs (99 to 104 atoms): 38 to 494 s each on 16 vCPUs (AMD EPYC, Intel Xeon).", "a search for a fragment's poses with the learned potential PET-MAD (89 atoms): 190 s on 16 vCPUs (Intel Xeon).", "a search for a fragment's poses among spectators with the learned potential PET-MAD (104 atoms): 859 s on 16 vCPUs (Intel Xeon).", "r²SCAN+rVV10 single point on a slab in our DFT code, with a search for lower electronic states, 3 runs (99 to 104 atoms): 137 to 285 s each on 16 vCPUs (AMD EPYC, Intel Xeon).", "optB88-vdW single point on a slab in our DFT code, with a search for lower electronic states, 3 runs (99 to 104 atoms): 52 to 216 s each on 16 vCPUs (AMD EPYC, Intel Xeon).", "RPBE single point on a slab in our DFT code, with a search for lower electronic states, 3 runs (99 to 104 atoms): 66 to 83 s each on 16 vCPUs (Intel Xeon).", "rev-vdW-DF2 force constants of an adsorbate by finite differences in our DFT code (104 atoms): 642 s on 16 vCPUs (Intel Xeon)."]}